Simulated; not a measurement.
{"formula": "CrMnPtZn", "space_group": "F-43m", "property": "relaxed structure and formation energy", "method": {"name": "r²SCAN", "program": "dft", "known_error": "On magnetic metals in our tests, it missed measured formation enthalpies by 0.08 eV per atom and volumes by 2% on average. Its competing phases and elements may have used any of our builds. Put on one zero, their energies agreed within 0.13 meV per atom in nine of ten, but about one magnetic run in fifty ended in another state."}, "notes": ["A learned potential took the relaxation's first steps, and DFT finished it. No distortion of lower symmetry was looked for, except any that an order of spins or orbitals brings, so the crystal may be unstable against one.", "The values with spin–orbit coupling rest on a further run, with no atom moved and the spins started along c. All the others leave it out.", "The hull is built from a list of measured and predicted phases of these elements, in the same method. Most of those were relaxed by a learned potential and then loosely by DFT, which in a few left the potential's cell as it was.", "In our tests the cohesive energies of 22 transition metals missed by 0.4 eV per atom on average, and a compound carries its elements' errors in proportion.", "The states at the Fermi level are averaged over about 0.1 eV.", "Our list of phases has no other structure of this formula, so none was compared.", "r²SCAN puts the magnetic metals Cr, Fe and Co too low in energy beside many of their compounds, so one that has been made can seem unstable, most of all where that element is among its competing phases. In our tests, the formation energies of CoSb, Co₂P, Zr₂Co, HfCo₂, FeGe, FeSi and Cr₃Si lay about 0.1 to 0.2 eV per atom above measured ones, but those of Pt's alloys with Cr or Fe (CrPt₃, FePt, FePt₃ and Fe₃Pt) lay about as far below.", "r²SCAN can give a metal moments that are too large, or that the real one lacks, and can choose the wrong order."], "values": {"formation_energy_eV_per_atom": -0.402, "energy_above_hull_meV_per_atom": 34, "cohesive_energy_eV_per_atom": 3.87, "band_gap_eV": 0.0, "states_at_fermi_level_per_eV_per_atom": 0.49, "unenhanced_sommerfeld_coefficient_mJ_per_K2_per_mol_of_atoms": 1.15, "density_g_per_cm3": 10.72, "volume_Å3_per_atom": 14.23, "magnetic_order": "ferrimagnetic", "kind_of_order_is_decided_in_this_method": true, "net_moment_μB_per_formula_unit": 0.83, "formation_energy_with_spin_orbit_eV_per_atom": -0.394, "band_gap_with_spin_orbit_eV": 0.0, "states_at_fermi_level_with_spin_orbit_per_eV_per_atom": 0.45, "dimensions_of_bonding": 3, "is_polar": false, "nearest_neighbours_Å": {"Cr–Mn": 2.64, "Mn–Pt": 2.64, "Pt–Zn": 2.64}, "neighbours": {"Cr": "4 Mn at 2.64 Å, 4 Zn at 2.64 Å and 6 Pt at 3.05 Å", "Mn": "4 Pt at 2.64 Å, 4 Cr at 2.64 Å and 6 Zn at 3.05 Å", "Pt": "4 Mn at 2.64 Å, 4 Zn at 2.64 Å and 6 Cr at 3.05 Å", "Zn": "4 Pt at 2.64 Å, 4 Cr at 2.64 Å and 6 Mn at 3.05 Å"}, "lowest_mixture_of_other_formulas": [{"formula": "MnPtZn2", "space_group": "Pmmn", "share_of_atoms": 0.5, "formation_energy_eV_per_atom": -0.493, "structure_is_from": "OQMD"}, {"formula": "MnPt", "space_group": "P4/mmm", "share_of_atoms": 0.25, "formation_energy_eV_per_atom": -0.76, "structure_is_from": "the Materials Project"}, {"formula": "Cr", "share_of_atoms": 0.25}], "energy_above_that_mixture_meV_per_atom": 34}, "structure": {"cell": {"a": 6.106}, "sites": [["Cr", "4a", 0, 0, 0], ["Mn", "4c", 0.25, 0.25, 0.25], ["Pt", "4b", 0.5, 0.5, 0.5], ["Zn", "4d", 0.75, 0.75, 0.75]], "relaxed_in": "r²SCAN", "before_relaxation": {"source": "a calculated one from the Alexandria database", "space_group": "F-43m", "cell": {"a": 6.089}, "sites": [["Cr", "4a", 0, 0, 0], ["Mn", "4c", 0.25, 0.25, 0.25], ["Pt", "4b", 0.5, 0.5, 0.5], ["Zn", "4d", 0.75, 0.75, 0.75]]}}, "notes_on_the_results": {"notes": ["The formation energy is relative to antiferromagnetic bcc Cr, antiferromagnetic δ-Mn (lower in r²SCAN than its usual form), fcc Pt and hcp Zn."]}, "run_times": {"relaxation_and_ground_state": ["The learned potential PET-OMat, first guess at the structure, which DFT may not use (4 atoms): 9 s on 4 vCPUs (AMD EPYC).", "r²SCAN single point, 7 runs (spin-polarised): from 7 s (4 atoms, 6×6×6 k-mesh) to 26 s (8 atoms, 512 k-points, light settings) on 4 vCPUs (Intel Xeon), summing to 1.8 min.", "r²SCAN single point, 2 runs (16 atoms, 256 k-points, spin-polarised, light settings): 10 to 15 s each on 16 vCPUs (AMD EPYC).", "r²SCAN relaxation, 2 runs (4 atoms, 9×9×9 k-mesh, spin-polarised): 13 s (4 steps) and 15 s (5 steps) on 4 vCPUs (Intel Xeon).", "r²SCAN relaxation, 5 runs (spin-polarised): from 10 s (8 atoms, 320 k-points, 7 steps) to 29 s (4 atoms, 16×16×16 k-mesh, 4 steps) on 16 vCPUs, summing to 81 s.", "r²SCAN single point with band energies (4 atoms, 16×16×16 k-mesh, bands at 132 k-points, spin-polarised): 43 s on 4 vCPUs (Intel Xeon).", "r²SCAN single point with density of states (4 atoms, 13×13×13 k-mesh, spin-polarised): 15 s on 4 vCPUs (AMD EPYC).", "r²SCAN+SOC single point with density of states (4 atoms, 13×13×13 k-mesh): 24 s on 16 vCPUs (AMD EPYC).", "Together these used 48 vCPU-minutes."]}}